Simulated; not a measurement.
{"formula": "Ba3Ru(CN)3", "space_group": "P6_3/m", "property": "electric field gradients and quadrupole couplings", "method": {"name": "r²SCAN", "program": "dft", "known_error": "In our tests on 74 crystals, 83 quadrupole couplings of various elements lay typically 10% from the measured ones, and within 25% four times in five, though small ones can be far off."}, "notes": ["The gradients are for atoms at rest. Vzz is the tensor's principal value of largest size. A coupling is the size of eQVzz/h, for the isotope's tabulated quadrupole moment Q (Stone, IAEA, INDC(NDS)-0833, 2021)."], "caution": "Some of these results are doubtful; see the notes after them.", "structure": {"cell": {"a": 9.286, "c": 5.777}, "sites": [["Ba", "6h", 0.3827, 0.0745, 0.25], ["Ru", "2c", "1/3", "2/3", 0.25], ["C", "6h", 0.1455, 0.697, 0.25], ["N", "6h", 0.0234, 0.716, 0.25]], "relaxed_in": "r²SCAN", "starting_structure": "a guess, made by putting other elements into another crystal's structure, and relaxing or resizing it with learned potentials"}, "values": {"sites": {"Ba": {"Vzz_1e21_V_per_m2": 15.6, "asymmetry": 0.26, "isotope": "137Ba", "quadrupole_coupling_size_MHz": 89.0, "highest_NQR_line_MHz": 45.0}, "Ru": {"Vzz_1e21_V_per_m2": 27.1, "asymmetry": 0.0, "isotope": "101Ru", "quadrupole_coupling_size_MHz": 302, "highest_NQR_line_MHz": 90.6}, "C": {"Vzz_1e21_V_per_m2": -5.23, "asymmetry": 0.03}, "N": {"Vzz_1e21_V_per_m2": -4.05, "asymmetry": 0.18, "Vzz_axis": "at right angles to c (towards a neighbouring C)", "isotope": "14N", "quadrupole_coupling_size_MHz": 2.0, "highest_NQR_line_MHz": 1.59}}}, "ground_state": {"method": "r²SCAN", "program": "dft", "energy_above_hull_meV_per_atom": 0, "magnetic_order": "none"}, "notes_on_the_results": {"notes": ["By Löwdin's projections, N's p orbital along the axis of Vzz holds 1.39 electrons, and the two across it 1.30 each on average. These counts move charge from anions to cations, so they compare only between sites with like neighbours, and to about 0.03 electron. In our tests an imbalance of under 0.2 electron followed the gradient poorly.", "At Ba, Ru and C, a coarser mesh of k-points may change the gradient by up to a quarter, or by 0.04 × 10²¹ V/m² where it is small."]}, "run_times": {"this_property": ["r²SCAN single point with electric field gradients, 2 runs (20 atoms): 10 s (243 k-points) and 16 s (539 k-points) on 16 vCPUs (AMD EPYC).", "r²SCAN single point (20 atoms, 243 k-points): 14 s on 16 vCPUs (AMD EPYC).", "Together these used 11 vCPU-minutes."]}}